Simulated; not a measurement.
{"formula": "ZnMn3O7", "space_group": "R-3", "property": "refractive index and optical absorption", "method": {"name": "r²SCAN+U by independent particles, moved to HSE06's gap, without excitons, local fields, phonons or spin–orbit coupling", "program": "dft", "known_error": "We have no test on magnets, and in our tests on 54 other crystals with direct gaps over 1.2 eV, it missed the refractive index measured below the gap by 3% on average."}, "notes": ["In a magnet one shift for all transitions is crude, and those within an ion's own shell, which colour many such crystals, are missing.", "The onsets share the error of HSE06's gap. In our tests on 44 magnetic insulators of 3d metals, HSE06 missed the measured gap, mostly an edge of absorption, by 0.7 eV on average, and was usually too wide.", "Coordinates of k are in the reciprocal axes of the conventional cell.", "The remaining notes are on the crystal's structure and ground state.", "In our tests on oxides, the gap in r²SCAN with a U missed measured ones by 0.5 eV on average, and was about as often too wide as too narrow.", "r²SCAN+U can choose the wrong magnetic order, or give one to a crystal that really has none."], "values": {"refractive_index_at_long_wavelengths": 2.36, "electronic_permittivity": 5.55, "refractive_index_at_589_nm": 2.48, "refractive_index_at_589_nm_by_polarisation": {"across c": 2.6, "along c": 2.23}, "birefringence_at_long_wavelengths": 0.319, "birefringence_at_589_nm": 0.369, "abbe_number": 14, "onset_of_direct_absorption_at_1_per_μm_eV": 3.52, "onset_above_band_gap_eV": 0.15, "onset_of_direct_absorption_at_10_per_μm_eV": 3.8, "direct_absorption_at_589_nm_per_μm": 0, "efficiency_of_an_ideal_solar_cell_0.5_μm_thick_by_direct_absorption_percent": 1.2}, "structure": {"cell": {"a": 7.561, "c": 14.253}, "sites": [["Zn", "6c", 0, 0, 0.1269], ["Mn", "18f", 0.0496, 0.2445, 0.6654], ["O", "6c", 0, 0, 0.2641], ["O", "18f", 0.0445, 0.2378, 0.4002], ["O", "18f", 0.0532, 0.2585, 0.9276]], "relaxed_in": "r²SCAN+U (U = 1.7 eV on Mn)", "starting_structure": "a calculated one from the Materials Project"}, "ground_state": {"method": "r²SCAN+U", "program": "dft", "energy_above_hull_meV_per_atom": 20, "magnetic_order": "ferromagnetic"}, "notes_on_the_results": {"notes": ["Every transition is moved up by 1.29 eV, which makes the least direct gap 3.45 eV, as in HSE06. The band gap in HSE06 is 3.37 eV, and without phonons nothing is absorbed between the two.", "The transition across r²SCAN+U's least direct gap, at a point near k = (0.33, 0.09, 0.08), is weak: its Kane energy 2|p|²/m is 0.02 eV, as a mean over polarisations (0.04 across c and 0.00 along c). The first transition at that point whose mean Kane energy is 1 eV or more lies 1.32 eV higher.", "The polarisations' onsets lie close together: their spread, from where one reaches 1 per μm to where all do, is 0.05 eV.", "Up to 10 eV, the mean ε₂, smoothed, has a peak of 9.6 at 5.6 eV."]}, "run_times": {"this_property": ["HSE06 single point with band energies (22 atoms, 50 k-points, bands at 3 k-points, spin-polarised): 51 s on 16 vCPUs (AMD EPYC).", "r²SCAN+U single point with independent-particle optics, 2 runs (22 atoms, 162 k-points, spin-polarised): 32 s (1 k-point for the optics, 60 empty bands) and 8.2 min (86 empty bands) on 16 vCPUs (AMD EPYC).", "Together these used 2.5 vCPU-hours."]}}